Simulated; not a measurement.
{"formula": "Nb3Al", "space_group": "Pm-3n", "property": "shifts of the vibrations at Γ with pressure", "method": {"name": "harmonic modes at Γ, from force constants by perturbation theory in r²SCAN, in cells with 2% less and more volume, with the shape and atoms relaxed", "program": "The DFT code, with our own scripts for the modes and their slopes", "known_error": "In our only test on a metal, Sb, the slope was nearly twice the measured one, while in 14 insulators without moments, half of 62 measured slopes, all under 10 cm⁻¹ per GPa, were met within 0.4."}, "notes": ["A Grüneisen parameter is −d ln ν/d ln V, and a slope is that times the frequency over the bulk modulus, both at zero pressure and 0 K.", "A line whose frequency is imaginary or zero is given no shift.", "In our tests, two codes' Grüneisen parameters differed by up to 0.15 for lines above 170 cm⁻¹, and mostly by up to 0.4 for those from 90 to 150, and none under 90 was compared. For a line near 90 cm⁻¹ that pressure softens fast, they were −5.9 and −4.4.", "A negative frequency is an imaginary one.", "The k-points can move a metal's low modes far: in our tests a denser mesh raised one by half in one metal, and made a large imaginary one real in another."], "caution": "Some of these results are doubtful; see the notes after them.", "structure": {"cell": {"a": 5.184}, "sites": [["Nb", "6c", 0.25, 0, 0.5], ["Al", "2a", 0, 0, 0]], "relaxed_in": "r²SCAN", "starting_structure": "a calculated one from the Materials Project"}, "values": {"highest_mode_slope_cm-1_per_GPa": null, "highest_mode_gruneisen_parameter": null, "least_gruneisen_parameter_of_modes_from_50_cm-1": null, "modes": [{"frequency_cm-1": -112, "symmetry": "T1g", "allowed_in": "neither Raman nor infrared", "gruneisen_parameter": null, "slope_cm-1_per_GPa": null, "kinetic_energy_and_motion": "Nb 100%"}, {"frequency_cm-1": -99, "symmetry": "A2g", "allowed_in": "neither Raman nor infrared", "gruneisen_parameter": null, "slope_cm-1_per_GPa": null, "kinetic_energy_and_motion": "Nb 100%"}, {"frequency_cm-1": -49, "symmetry": "T2g", "allowed_in": "Raman", "gruneisen_parameter": null, "slope_cm-1_per_GPa": null, "kinetic_energy_and_motion": "Nb 100%"}, {"frequency_cm-1": 104, "symmetry": "T2u", "allowed_in": "neither Raman nor infrared", "gruneisen_parameter": null, "slope_cm-1_per_GPa": null, "kinetic_energy_and_motion": "Nb 92%"}, {"frequency_cm-1": 112, "symmetry": "Eg", "allowed_in": "Raman", "gruneisen_parameter": null, "slope_cm-1_per_GPa": null, "kinetic_energy_and_motion": "Nb 100%"}, {"frequency_cm-1": 157, "symmetry": "T1u", "allowed_in": "infrared", "gruneisen_parameter": null, "slope_cm-1_per_GPa": null, "kinetic_energy_and_motion": "Nb 97%"}, {"frequency_cm-1": 290, "symmetry": "T2u", "allowed_in": "neither Raman nor infrared", "gruneisen_parameter": null, "slope_cm-1_per_GPa": null, "kinetic_energy_and_motion": "Al 92%"}, {"frequency_cm-1": 295, "symmetry": "T1u", "allowed_in": "infrared", "gruneisen_parameter": null, "slope_cm-1_per_GPa": null, "kinetic_energy_and_motion": "Al 88%"}], "bulk_modulus_GPa": 165}, "measured": ["Measured: bulk modulus 177 GPa (powder)."], "ground_state": {"method": "r²SCAN", "program": "dft", "energy_above_hull_meV_per_atom": 37, "magnetic_order": "none"}, "notes_on_the_results": {"notes": ["In frozen waves, with the same functional and other k-points, the mode nearest to the one at 112i cm⁻¹ lies at 89i, so that frequency is doubtful.", "In frozen waves, with the same functional and other k-points, the mode nearest to the one at 49i cm⁻¹ lies at 89i, so that frequency is doubtful.", "The line at 112 cm⁻¹ moves too unevenly on the two sides to have a single slope. Squeezing and stretching give Grüneisen parameters of 2.63 and 1.24. Any other figure for such a line is the mean of the two sides', and counts as no value.", "If it's really a metal, free electrons largely hide the infrared lines.", "An imaginary frequency means that in r²SCAN the crystal would distort along that vibration. Moving the atoms along the vibration at 112i cm⁻¹ would lower the space group to P4_2/m, R-3 or C2/c, or further, depending on how its components are combined.", "No shift counts as a value, since the structure is unstable as calculated.", "Its harmonic spectrum, by frozen waves, has a mode of 89i cm⁻¹ at Γ, so the crystal may distort at 0 K, and all of this is for the undistorted structure."]}, "run_times": {"this_property": ["r²SCAN relaxation in a fixed cell, 3 runs (8 atoms, 686 k-points, 1 step): 7 to 10 s each on 4 vCPUs (AMD EPYC), summing to 25 s.", "r²SCAN DFPT Γ-point phonons with their ground state, 3 runs (8 atoms, 686 k-points): 92 s to 1.8 min each on 16 vCPUs (AMD EPYC), summing to 4.9 min.", "Together these used 81 vCPU-minutes."]}}